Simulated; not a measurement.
{"formula": "LaNi2Ge2", "space_group": "I4/mmm", "property": "phonon-limited electrical resistivity", "method": {"name": "An attempt at harmonic phonons and their coupling to the electrons by linear response in r²SCAN, without spin–orbit coupling, and then at the Boltzmann equation, whose result our own script scales to the converged plasma energy", "program": "dft", "known_error": "In our tests, several metals that have been made had an imaginary phonon in PBEsol, and of the 48 that didn't, three had one in r²SCAN."}, "notes": ["The DFT code relaxed the crystal again in r²SCAN, where its volume is the same. Linear response gave its harmonic phonons and their coupling to the electrons, on a mesh that stands for a supercell 15 Å wide. The electrons' smearing of 0.4 eV, with which the phonons were calculated, can hide a weak charge-density wave. For the sums over the Fermi surface, the phonons and their coupling were interpolated onto a much denser mesh.", "Spin fluctuations are left out, and if they are strong here they would add to the resistivity."], "caution": "Some of these results are doubtful; see the notes after them.", "values": {"resistivity_300K_microohm_cm": null}, "structure": {"cell": {"a": 4.18, "c": 9.919}, "sites": [["La", "2a", 0, 0, 0], ["Ni", "4d", 0, 0.5, 0.25], ["Ge", "4e", 0, 0, 0.3637]], "relaxed_in": "r²SCAN", "starting_structure": "a calculated one from the Materials Project"}, "ground_state": {"method": "r²SCAN", "program": "dft", "energy_above_hull_meV_per_atom": 0, "magnetic_order": "none"}, "notes_on_the_results": {"notes": ["No value is given. Its phonons are real at the calculated wavevectors but come out imaginary between them, as they do in a crystal that is nearly unstable, or on a mesh that is too coarse. One such is 1.3i meV, at q = (0, 0, 0.22) in the reciprocal axes of the cell that is given, which may be a real instability or the interpolation's fault. There were 3 runs, in which the phonons' mesh, the k-points and the Fermi surface's mesh stood for supercells of the following widths. At 12, 36 and 95 Å, some phonons came out imaginary between the calculated wavevectors. At 15, 31 and 93 Å, some phonons came out imaginary between the calculated wavevectors, and λ was 1.21. At 21, 42 and 126 Å, some phonons came out imaginary between the calculated wavevectors. No larger mesh was tried, by our limits on a calculation's memory and time. The last run that gave numbers is the one at 15, 31 and 93 Å.", "The run's numbers follow all the same. They may be far off.", "By the Boltzmann equation, phonons give a perfect crystal 53.5 μΩ cm at 300 K, as the inverse of its mean conductivity. It is 64.9 in the plane of a and b, and 39.5 along c.", "Carriers, in r²SCAN: a plasma energy of 4.62 eV, 0.79 states per eV per atom at the Fermi level, and a root mean square speed of 0.42 × 10⁶ m/s. The plasma energy is a root mean square over directions. It is 4.26 in the plane of a and b, and 5.28 along c.", "Scattering: λ = 1.21, and λ_tr = 1.12 with each collision counted by how much it turns the current. Half of λ_tr comes from phonons under 6.8 meV. The lifetime, by Drude's formula, is 4.28 fs.", "In μΩ cm, the resistivity is 1207 λ_tr over the square of the plasma energy in eV, times 0.98 for how fully 300 K excites the phonons, and times 0.86 for the rest: the current favours the states that scatter least, and the bands change within kT of the Fermi level. With only the temperature and the phonons' excitation changed, as in Ziman's formula, it rises by 0.343% per K at 300 K, and falls to 12 μΩ cm at 77 K, where that formula errs high. Half of the resistivity at 77 K comes from phonons under 5.8 meV.", "The mean free path, weighted by the current, is 2.99 nm. That is so short that a real crystal's resistivity would begin to saturate, below this value. A square wire 8 nm wide along c, the best of three directions at right angles, would have 47.4 μΩ cm, if its walls scatter every electron diffusely. Wires in other directions may differ: in our two tests on cubic metals, they gave up to 7% more in NiAl, and about twice as much in ReO₃.", "By Drude's formula, the resistivity is scaled from the plasma energy on the Fermi surface's mesh to the converged one. The mean free path isn't scaled, and its change with the mesh isn't given. With an eighth of the points on the mesh for the Fermi surface, the resistivity comes out 1% lower, and changes by up to 3% along single directions, and the wire's differs by 3%. The density of states on the mesh for the Fermi surface is 4% below the converged one, so λ is probably about as much too low. The figure that is given for the states at the Fermi level is the converged one, and not the mesh's. These numbers are from the run at 15, 31 and 93 Å. At q = (0.5, 0, 0.5) in the reciprocal axes of the cell that is given, where a distortion would double the primitive cell, the phonons are merely interpolated, so an instability there could be missed. The usual correction of the interpolated phonons, from the Fermi surface's mesh, couldn't be had, so they are interpolated plainly, which can put λ a fifth or more off."]}, "run_times": {"this_property": ["r²SCAN single point, 2 runs (5 atoms): 6 s (128 k-points) and 12 s (1,125 k-points) on 4 vCPUs (AMD EPYC).", "r²SCAN relaxation (5 atoms, 512 k-points, 4 steps): 12 s on 4 vCPUs (AMD EPYC).", "r²SCAN DFPT electron–phonon coupling with its ground state, Boltzmann resistivity and Eliashberg equations, stopped early after an imaginary phonon (5 atoms, 432 k-points, 16-point q-mesh): 44 min on 16 vCPUs (AMD EPYC).", "r²SCAN DFPT electron–phonon coupling with its ground state, Boltzmann resistivity and Eliashberg equations, stopped early after an imaginary phonon (5 atoms, 600 k-points, 75-point q-mesh): 2.6 h on 60 vCPUs (Intel Xeon).", "r²SCAN DFPT electron–phonon coupling with its ground state, Boltzmann resistivity and Eliashberg equations (5 atoms, 256 k-points, 32-point q-mesh, 6,912-point fine k- and q-mesh): 94 min on 60 vCPUs (Intel Xeon).", "Together these used 261 vCPU-hours."]}}